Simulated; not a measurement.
{"formula": "Na2Ti6O13", "space_group": "C2/m", "property": "the gap in a hybrid whose exact exchange follows the crystal's screening at every distance", "method": {"name": "a range-separated dielectric-dependent hybrid, starting from the crystal as relaxed in r²SCAN", "program": "dft", "run_in": "DD-RSH-CAM", "in_general": "DD-RSH-CAM (Chen et al., 2018, Phys. Rev. Materials 2, 073803) has full exact exchange at short range, and at long range a share 1/ε∞, by r²SCAN. Elements beyond Ni bring spin–orbit coupling, except beside some lanthanides. Zero-point motion is omitted. On 37 semiconductors without O or Cu, at measured cells, its mean error was 0.16 eV, and plain HSE06's 0.22. Many oxides' gaps are 0.5 to 1 eV too wide. The DFT code gives the permittivity, the screening and the levels. Our own scripts fit the range, and find the band edges, taking levels between the k-mesh's points from a like hybrid of shorter range.", "caveats": ["Where a band edge is made of d levels whose shell isn't full, DD-RSH-CAM's gap can be far too wide: by 1 to 3 eV in the monoxides from MnO to NiO (Liu et al., 2020, J. Phys.: Condens. Matter 32, 015502). In our tests it is 0.7 eV too wide in TiO₂, whose shell is empty, and in LiCoO₂, whose cobalt has no moment, it is 6.5 eV where HSE06 gives 4.2."]}, "notes": ["The DFT code calculated the crystal as relaxed in r²SCAN, with no atom moved, and made its orbitals self-consistent in the dielectric-dependent hybrid DD-RSH-CAM. Here its share of exact exchange falls from 100% at short range to 20.9% at long range, and the rest is PBE's. The share is half way down when two electrons are 0.36 Å apart.", "Where a band edge is made of d levels whose shell isn't full, DD-RSH-CAM's gap can be far too wide: by 1 to 3 eV in the monoxides from MnO to NiO (Liu et al., 2020, J. Phys.: Condens. Matter 32, 015502). In our tests it is 0.7 eV too wide in TiO₂, whose shell is empty, and in LiCoO₂, whose cobalt has no moment, it is 6.5 eV where HSE06 gives 4.2."], "structure": {"cell": {"a": 15.103, "b": 3.727, "c": 9.204, "beta": 98.97}, "sites": [["Na", "4i", 0.4618, 0, 0.2667], ["Ti", "4i", 0.1148, 0, 0.0956], ["Ti", "4i", 0.1655, 0, 0.4356], ["Ti", "4i", 0.227, 0, 0.7696], ["O", "2a", 0, 0, 0], ["O", "4i", 0.0699, 0, 0.2917], ["O", "4i", 0.1262, 0, 0.6141], ["O", "4i", 0.1625, 0, 0.9127], ["O", "4i", 0.2407, 0, 0.2464], ["O", "4i", 0.2974, 0, 0.571], ["O", "4i", 0.3557, 0, 0.8819]], "relaxed_in": "r²SCAN", "starting_structure": "a measured one from the Crystallography Open Database"}, "values": {"band_gap_by_DD-RSH-CAM_in_eV": 6.04, "excess_of_the_least_direct_gap_over_the_band_gap_by_DD-RSH-CAM_in_eV": 0, "electronic_permittivity_by_r²SCAN": 4.79, "inverse_range_of_the_screening_in_Å⁻¹": 1.33}, "notes_on_the_results": {"notes": ["The share at long range is the inverse of the electronic permittivity, which by perturbation theory in r²SCAN is 4.79, the mean of the principal values 4.18, 4.87 and 5.32.", "The inverse range, μ = 1.33 Å⁻¹, is fitted to the screening, as calculated at 1052 wavevectors in the random-phase approximation on r²SCAN's bands.", "Band gap in DD-RSH-CAM, without spin–orbit coupling: 6.04 eV, direct, at a point near k = (1, 0.33, 0). Here k is in the reciprocal axes of the conventional cell."]}, "run_times": {"this_calculation": ["r²SCAN DFPT permittivity and Born charges with their ground state (21 atoms, 48 k-points, further k-points of its own for the field's response): 21 s on 16 vCPUs (AMD EPYC).", "RPA@r²SCAN dielectric matrix at one q-point with its ground state (21 atoms, 3 k-points, 1,067 empty bands, 150 eV screening cutoff): 19 s on 16 vCPUs (AMD EPYC).", "DD-RSH-CAM single point (21 atoms, 25 k-points): 42 s on 16 vCPUs (AMD EPYC).", "DD-RSH-CAM's screened stand-in single point with band energies (21 atoms, 25 k-points, bands at 11 k-points): 2.1 min on 16 vCPUs (AMD EPYC).", "Together these used 56 vCPU-minutes."]}}